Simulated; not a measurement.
{"formula": "Pd3P2Se6S2", "space_group": "P-3m1", "property": "Seebeck coefficient against doping and temperature", "of": {"carriers": "holes"}, "method": {"name": "Boltzmann equation at a constant relaxation time, on r²SCAN's bands with spin–orbit coupling and without rVV10", "program": "The DFT code and BoltzTraP2 26.3.1", "known_error": "In our only tests with gaps over 1 eV in r²SCAN, on three oxides and TiCoSb, whose gaps reach 2.2 eV, it fell short of all 14 measured coefficients, typically by a third."}, "notes": ["BoltzTraP2 interpolated the bands from 78 k-points that symmetry leaves distinct, and misses further points near the edges by about 5 meV.", "Each mass is that of one parabolic band with as many holes and the same conductivity or Seebeck coefficient.", "The values without an axis are for grains of all orientations side by side.", "While one sign of carrier conducts, the coefficient depends on how the relaxation time changes with energy, and not on its length. The second set of values has scattering in proportion to the density of states, which in doped crystals missed measurements by more, nearly always falling short, and sometimes had the wrong sign.", "Doping only moves the Fermi level in the static crystal's bands, which is crude at 10²¹ per cm³. Phonon drag and polarons are left out, and whether the crystal can be so doped or so heated isn't calculated.", "The remaining notes are on the crystal's structure and ground state.", "The gap in r²SCAN+rVV10 is typically 20 to 30% too narrow, by our tests."], "caution": "Some of these results are doubtful; see the notes after them.", "values": {"net_doping_per_cm3": [1e+18, 1e+19, 1e+20, 1e+21], "seebeck_coefficient_microvolt_per_K": {"300 K": [560, 364, 184, 85], "600 K": [686, 488, 296, 132], "900 K": [720, 550, 354, 170]}, "seebeck_coefficient_with_scattering_by_density_of_states_microvolt_per_K": {"300 K": [488, 292, 112, -13], "600 K": [596, 399, 206, 50], "900 K": [594, 469, 274, 100]}, "seebeck_coefficient_by_axis_microvolt_per_K": {"a": {"300 K": [562, 366, 188, 96], "600 K": [695, 497, 305, 140], "900 K": [721, 558, 362, 177]}, "c": {"300 K": [556, 360, 177, 57], "600 K": [667, 469, 276, 109], "900 K": [717, 530, 333, 150]}}, "conductivity_over_relaxation_time_1e18_per_ohm_m_s": {"300 K": [0.015, 0.15, 1.4, 9.1], "600 K": [0.0098, 0.097, 0.93, 6.9], "900 K": [0.0068, 0.067, 0.65, 5.4]}, "conductivity_over_relaxation_time_by_axis_1e18_per_ohm_m_s": {"a": {"300 K": [0.015, 0.15, 1.4, 9.8], "600 K": [0.01, 0.1, 0.97, 7.5], "900 K": [0.0074, 0.072, 0.71, 6.0]}, "c": {"300 K": [0.016, 0.15, 1.4, 7.8], "600 K": [0.0091, 0.09, 0.85, 5.6], "900 K": [0.0057, 0.056, 0.55, 4.2]}}, "undoped_seebeck_coefficient_microvolt_per_K": {"900 K": -584}, "undoped_seebeck_coefficient_with_scattering_by_density_of_states_microvolt_per_K": {"900 K": -706}, "undoped_seebeck_coefficient_by_axis_microvolt_per_K": {"a": {"900 K": -640}, "c": {"900 K": -228}}, "undoped_conductivity_over_relaxation_time_1e18_per_ohm_m_s": {"900 K": 0.0022}, "undoped_conductivity_over_relaxation_time_by_axis_1e18_per_ohm_m_s": {"a": {"900 K": 0.0028}, "c": {"900 K": 0.00088}}, "undoped_carriers_of_each_sign_per_cm3": {"900 K": 5.8e+16}, "fermi_level_below_the_valence_band_top_eV": {"300 K": [-0.1, -0.04, 0.03, 0.14], "600 K": [-0.28, -0.16, -0.04, 0.1], "900 K": [-0.5, -0.32, -0.14, 0.06]}, "conductivity_mass_in_electron_masses": {"300 K": [1.9, 1.9, 2.0, 3.1], "600 K": [2.9, 2.9, 3.0, 4.1], "900 K": [4.2, 4.2, 4.3, 5.2]}, "seebeck_mass_in_electron_masses": {"300 K": [1.7, 1.7, 1.8, 3.0], "600 K": [2.2, 2.2, 2.3, 2.6], "900 K": [2.4, 2.4, 2.4, 2.4]}, "highest_power_factor_over_relaxation_time_1e10_W_per_m_K2_s": {"300 K": 6.6, "600 K": 13, "900 K": 16}, "doping_at_that_power_factor_per_cm3": {"300 K": 1e+21, "600 K": 6e+20, "900 K": 9e+20}, "seebeck_coefficient_at_that_power_factor_microvolt_per_K": {"300 K": 86, "600 K": 162, "900 K": 181}, "with_a_coefficient_of_at_least_100_microvolt_per_K": {"highest_power_factor_over_relaxation_time_1e10_W_per_m_K2_s": {"300 K": 6.2}, "doping_at_that_power_factor_per_cm3": {"300 K": 6e+20}, "seebeck_coefficient_at_that_power_factor_microvolt_per_K": {"300 K": 100}}, "gap_of_these_bands_eV": 1.36}, "structure": {"cell": {"a": 7.149, "c": 7.353}, "sites": [["Pd", "3e", 0.5, 0, 0], ["P", "2d", "1/3", "2/3", 0.35], ["Se", "6i", 0.175, 0.825, 0.1923], ["S", "2d", "1/3", "2/3", 0.6109]], "relaxed_in": "r²SCAN+rVV10", "starting_structure": "a calculated one, made by putting other elements into a structure from the Materials Project or the Crystallography Open Database and relaxing it with the learned potential PET-OMat"}, "ground_state": {"method": "r²SCAN+rVV10", "program": "dft", "energy_above_hull_meV_per_atom": 13, "magnetic_order": "none"}, "notes_on_the_results": {"notes": ["The undoped crystal's own electrons and holes change the coefficient by 10 μV/K or more up to 10¹⁸ per cm³ at 900 K, and the second set's often at heavier doping and lower temperature too. Those values hang on the gap, and on giving electrons and holes the same relaxation time. r²SCAN usually makes a gap too narrow. HSE06 gives these bands a gap of 2.07 eV.", "The bands have a gap of 1.36 eV, against a gap of 1.45 eV without spin–orbit coupling.", "Within 0.3 eV of their top, the valence bands have maxima at A (one valley), at A (one valley, 0.17 eV lower) and at K (2 valleys, 0.21 eV lower). Valleys with a barrier of under 15 meV between them count as one.", "The undoped values hang on the gap, and the coefficient above all on the assumption that electrons and holes have the same relaxation time. At 900 K they hold only for a perfect crystal, since a real one's defects can outnumber so few carriers. At 300 and 600 K the gap is too wide for the sums to give them.", "The highest power factor is sought among the dopings of 10¹⁷ to 10²¹ per cm³ that give the coefficient the carriers' own sign, and leave the Fermi level within 0.5 eV of the gap. At 300 K its coefficient is under 100 μV/K in size, so the carriers' own conduction of heat would leave a poor thermoelectric."]}, "run_times": {"this_property": ["r²SCAN single point, 2 runs (13 atoms): 6 s (36 k-points) and 25 s (135 k-points) on 4 vCPUs (Intel Xeon).", "r²SCAN single point with band energies, 2 runs (13 atoms, 36 k-points): 6 s (bands at 7 k-points) and 10 s (bands at 39 k-points) on 4 vCPUs (AMD EPYC 9R45).", "r²SCAN single point with band energies (13 atoms, 36 k-points, bands at 18 k-points): 3 s on one H100 GPU.", "r²SCAN+SOC single point with band energies, 2 runs (13 atoms, 36 k-points): 41 s (bands at 12 k-points) and 48 s (bands at 20 k-points) on 4 vCPUs (Intel Xeon 6975P-C).", "r²SCAN+SOC single point with band energies (13 atoms, 36 k-points, bands at 74 k-points): 3 s on one H100 GPU.", "BoltzTraP2, band interpolation and Boltzmann transport (13 atoms, 14 bands, 78 irreducible k-points): 5 s on 4 vCPUs (AMD EPYC).", "BoltzTraP2, band interpolation and search for valleys (13 atoms, 14 bands, 78 irreducible k-points): 3 s on 4 vCPUs (AMD EPYC).", "Together these used 9.6 vCPU-minutes and 6 s of an H100."]}}